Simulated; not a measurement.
{"formula": "Mg5ZnO6", "space_group": "C2/m", "property": "point defect", "of": {"defect": "Li on Mg's site", "site": ["Mg", "4g", 0, 0.3346, 0]}, "method": {"name": "r²SCAN supercell at one k-point, searched from several starting structures in PBEsol, relaxed in VASP, given its energies by single points in our DFT code, corrected for its size, and set against HSE06's band edges", "program": "VASP 6.6.1 for the supercells' structures, with our DFT code for their energies, our DFT code for the band edges and the permittivity, and pydefect 0.10.1 for the correction", "known_error": "Twenty-four acceptors' levels were 0.26 eV from measured ones on average, and mostly too deep, and localised holes were up to 0.8 eV too deep; formation energies were 0.5 eV off for Schottky and Frenkel pairs, nearly all in halides, and a like calculation of neutral oxygen vacancies was 0.8 eV off. All those tests but the oxygen vacancies' had VASP's energies for the supercells, and not our DFT code's. The cells weren't relaxed again in our DFT code, which would usually change the energies only slightly. A capture's relaxation and emission peak are more sensitive to that."}, "notes": ["The remaining notes are on the crystal's structure and ground state.", "The gap in r²SCAN is typically 20 to 30% too narrow, by our tests."], "caution": "Some of these results are doubtful; see the notes after them.", "structure": {"cell": {"a": 5.164, "b": 8.94, "c": 5.163, "beta": 109.51}, "sites": [["Mg", "2a", 0, 0, 0], ["Mg", "4g", 0, 0.3346, 0], ["Mg", "4h", 0, 0.1669, 0.5], ["Zn", "2d", 0, 0.5, 0.5], ["O", "4i", 0.2467, 0, 0.7535], ["O", "8j", 0.2472, 0.1687, 0.2479]], "relaxed_in": "r²SCAN", "starting_structure": "a calculated one from the Alexandria database"}, "values": {"host_band_gap_eV": 5.5, "stable_charges": [0, -1], "further_charges_may_be_stable": true, "transition_levels": [{"charges": "0/-1", "above_valence_band_eV": 1.13, "below_conduction_band_eV": 4.37, "kind": "hole localised at the defect"}], "formation_energy_with_fermi_level_at_valence_band_top_eV": {"0": 0.99, "-1": 2.12}, "formation_energy_with_fermi_level_in_mid_gap_eV": -0.63, "growth_for_these_energies": {"favours_the_defect": "most", "chemical_potentials_from_elements_at_0_K_eV": {"Li": -2.47, "Mg": -4.85}, "in_equilibrium_with": ["the phases into which the crystal would decompose, in its place", "O₂ gas at 1000 K and 1 bar", "solid MgO from the Materials Project", "solid ZnO from the Materials Project", "solid Li₁₀Zn₄O₉ from the Materials Project"]}, "unpaired_electrons": {"0": 1, "-1": 0}, "capture_of_a_carrier": {"charge_before": 0, "captures": "electron", "zero_phonon_line_eV": 4.37, "relaxation_energy_eV": 0.95, "mean_phonon_energy_meV": 72, "huang_rhys_factor": 13.1, "classical_barrier_to_nonradiative_capture_eV": 3.07, "emission_peak_if_radiative_eV": 3.42, "emission_width_at_300_K_eV": 0.66}}, "ground_state": {"method": "r²SCAN", "program": "our DFT code", "energy_above_hull_meV_per_atom": 15, "magnetic_order": "none"}, "notes_on_the_results": {"notes": ["Charges from +1 to −1 were calculated, in a supercell of 96 atoms whose images lie 10.3 Å apart. There, at one mean-value k-point, away from Γ, VASP relaxed eleven defect structures with PBEsol, and then, with r²SCAN, the best at each charge that the defect held. A relaxation stops, often at its first step in the second functional, once it is predicted to gain under 4 meV more in the first or 8 meV in the second, and that gain is counted. One that runs out of steps may have up to 50 meV left. The size correction (after Kumagai and Oba) uses a static permittivity of 11.3 to 11.4 by axis. Of three sites it is on the one that is lowest at a charge of −1, by 0.00 and 0.03 eV in PBEsol. Its other charges were started only there, and on another site its levels may differ.", "Aligned by the mean electrostatic potential, HSE06's valence-band top lies 0.93 eV below r²SCAN's, and its conduction-band bottom 0.13 eV above r²SCAN's, whose gap is 4.44 eV with the supercell's settings. Unless it is said below, a deep level stays put while those edges move, so its depth changes by that edge's shift.", "The formation energies and levels are from single points in our DFT code with r²SCAN, at the same k-point, on the structures that VASP relaxed: the perfect cell's and the defect's at charges of +1, 0 and −1, and also as the trapped hole distorts it. The elements' energies are our DFT code's too, as the chemical potentials are. The structures, the spins, the orbitals that decide which states count and the relaxation that follows a capture are VASP's. So are r²SCAN's own gap and band edges above, and the energy by which the perfect crystal traps a carrier, which therefore compares only roughly with the energies here.", "At the level (0/−1) the hole is localised on and around one Zn (one with 6 O neighbours). Its energy is taken from the orbital that it empties, in the distorted cell with that orbital filled, since r²SCAN would spread it out, and moves with the valence-band top from r²SCAN to HSE06. It isn't known whether the defect can turn positive, since no starting structure put a second hole into the first one's distortion.", "At a charge of −1, it has 6 O at 2.12 to 2.20 Å, where Mg had 6 O at 2.10 Å. At a charge of 0 the defect has the localised hole. 34% of its orbital is on one Zn, with 52% in all on four O nearby. The Zn's 6 bonds to O, of 2.07 to 2.15 Å, shorten by between 0.02 and 0.13 Å.", "These energies put the crystal 15 meV per atom above its competing phases of other formulas, which is within the functional's error, so it is taken as level with them, which narrows the chemical potentials' range or fixes them.", "At a charge of 0 the defect can capture an electron from the conduction-band bottom, which frees 4.37 eV. The atoms then move, by 1.2 amu^½ Å in mass-weighted distance, and give 0.95 eV to phonons, so the emission peaks at 3.42 eV. Of that relaxation, 0.39 eV is the correction for the cell's size, mostly for the ions' polarisation beyond it. The motion and its forces are only those within the cell. By the forces that set off that motion, the phonons' mean energy is 72 meV, and so the Huang–Rhys factor is 13. That makes the band 0.62 eV wide at half its height in the cold, and 0.66 eV at 300 K. The two states' parabolas cross 3.1 eV up, which is the classical barrier to capture without light. Any error in HSE06's gap passes into these energies. Stiff modes rule the phonons' mean energy, so the Huang–Rhys factor is a lower bound. In our tests in GaN, this method's emission peaks were 0.15 to 0.9 eV too low.", "By this method a hole also traps itself in the perfect crystal, by 0.55 eV, so no more than the rest of its depth binds it to the defect.", "O₂ is taken as no richer than at 1000 K and 1 bar, and all else is at 0 K. With the Fermi level less than 3.38 eV below the conduction-band bottom its energy is below zero, so it would form until it had pushed the Fermi level back.", "Only the nearest neighbours are listed, so longer bonds may be left out. HSE06 often makes so wide a gap too narrow, by a few tenths of an eV or, in the widest, by over 2 eV, so levels may lie further from one edge or both than is given, and one just inside the true gap may be missed. The edges' error also passes into the formation energies of charged states, and of those with a shallow or localised carrier."]}, "run_times": {"this_property": ["Our DFT code, r²SCAN single point (12 atoms, 84 k-points): 6 s on 4 vCPUs (AMD EPYC).", "Our DFT code, HSE06 single point with band energies (12 atoms, 60 k-points, bands at 2 k-points): 35 s on 16 vCPUs (AMD EPYC).", "Our DFT code, r²SCAN single point with band energies (12 atoms, 192 k-points, bands at 4 k-points): 11 s on 4 vCPUs (AMD EPYC).", "Our DFT code, r²SCAN DFPT Γ-point phonons, permittivity and Born charges with their ground state (12 atoms, 84 k-points, further k-points of its own for the field's response): 22 s on 16 vCPUs (AMD EPYC).", "pydefect, finite-size charge corrections, 17 runs: 2 to 4 s each on 4 vCPUs, summing to 39 s.", "Our DFT code, r²SCAN single point, 5 runs (96 atoms, 1 k-point): from 21 s to 53 s (both of those: charged cell) on 4 vCPUs (Intel Xeon), summing to 2.7 min.", "Our DFT code, r²SCAN single point with band energies (12 atoms, 192 k-points, bands at 18 k-points): 24 s on 4 vCPUs (Intel Xeon).", "Its runs, timed or not, include those on the perfect crystal, and any on an element, but not those behind its hull of competing phases."]}}